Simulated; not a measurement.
{"formula": "Cs4BrCl3", "space_group": "Pm-3m", "property": "effective masses", "method": {"name": "r²SCAN+rVV10 without spin–orbit coupling or phonons, as the bare bands' conductivity masses, averaged over each edge's carriers at 300 K", "program": "The DFT code and BoltzTraP2 26.3.1", "known_error": "In our tests against HSE06 with spin–orbit coupling, r²SCAN's mean masses were 8% off for the electrons of 12 semiconductors and 13% off for the holes of nine, which were mostly too light."}, "notes": ["The distance to the next band is the least at one k-point, among the states within 0.1 eV of the edge.", "Spin–orbit coupling splits a degenerate valence top, and in our tests on nine cubic crystals made the holes' density-of-states mass 1.8 times lighter.", "The remaining notes are on the crystal's structure and ground state.", "The gap of a halide in r²SCAN+rVV10 is typically 25 to 35% too narrow, by our tests."], "values": {"electron_mass_mₑ": 0.41, "electron_density_of_states_mass_mₑ": 0.41, "effective_density_of_conduction_states_at_300_K_per_cm3": 6.5e+18, "conduction_bottom_at": "Γ", "distance_to_the_next_conduction_band_eV": 0.31, "hole_mass_mₑ": 1.9, "hole_density_of_states_mass_mₑ": 10, "effective_density_of_valence_states_at_300_K_per_cm3": 8.2e+20, "valence_top_at": "Γ", "distance_to_the_next_valence_band_eV": 0.0}, "structure": {"cell": {"a": 7.008}, "sites": [["Cs", "1a", 0, 0, 0], ["Cs", "3c", 0, 0.5, 0.5], ["Br", "1b", 0.5, 0.5, 0.5], ["Cl", "3d", 0.5, 0, 0]], "relaxed_in": "r²SCAN+rVV10", "starting_structure": "a calculated one from the Open Quantum Materials Database"}, "ground_state": {"method": "r²SCAN+rVV10", "program": "dft", "energy_above_hull_meV_per_atom": 47, "magnetic_order": "none"}, "notes_on_the_results": {"notes": ["Three bands meet at the valence top, to within 5 meV.", "The remaining notes are on the crystal's structure and ground state.", "The crystal's relaxation began in space group Pm with 8 atoms in the primitive cell, and ended within 0.03 Å of the higher symmetry of space group Pm-3m."]}, "run_times": {"this_property": ["r²SCAN+rVV10 single point with band energies, 6 runs (8 atoms, 36 k-points): from 11 s (bands at 281 k-points) to 25 s (bands at 320 k-points) on 16 vCPUs, summing to 1.8 min.", "r²SCAN+rVV10 single point with band energies (8 atoms, 36 k-points, bands at 1 k-point): 11 s on 4 vCPUs (Intel Xeon).", "BoltzTraP2, band interpolation and Boltzmann transport (8 atoms, 16 bands, 822 irreducible k-points): 28 s on 4 vCPUs (Intel Xeon).", "Together these used 32 vCPU-minutes."]}}